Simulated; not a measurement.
{"defect": "interstitial O", "place": "1.9 Å into the amorphous SiO₂ from interface 2, amorphous InGaZnO₄ over amorphous SiO₂", "stack": "amorphous SiO₂ on amorphous InGaZnO₄ (model 2)", "series": ["interstitial O in a stack of amorphous SiO₂ on amorphous InGaZnO₄ (model 2), by its depth at interface 2, amorphous InGaZnO₄ over amorphous SiO₂"], "model": "The clean cell has 245 atoms and is 11.0 × 11.0 Å in the plane. It repeats 14 Å of amorphous InGaZnO₄ and 13 Å of amorphous SiO₂, with no vacuum. The periodic stack has 14 Å of amorphous InGaZnO₄ and 13 Å of amorphous SiO₂, with two abrupt interfaces and no hydrogen. Both glasses were melted and quenched together, with walls to keep their cations from mixing, on the learned potential NEP89, and then annealed on the learned potential PET-MAD, while a restraint kept the layers from polarising along the normal. This one was chosen from 8 that r²SCAN relaxed, by their energies, gaps, built-in fields and odd coordinations. r²SCAN aged it by keeping whichever of 280 local disturbances lowered it, and relaxed its atoms and its period at a fixed area. It is one model of many possible local structures.", "method": "Plane-wave PAW DFT in our DFT code, with waves that fade out about a cutoff of 510 eV and end at 561, the one k-point (¼, ¼, ¼) and 0.01 eV of Gaussian smearing. The meta-GGA r²SCAN and the screened hybrid HSE06 each relaxed all the atoms, at a fixed lattice. The learned potential PET-MAD, which knows no charge, relaxed 122 starts near this site and proposed 32 forms. Rough neutral single points, and then the relaxed states' orbitals, suggested which charges could be stable with the Fermi level between about -0.8 and 4.2 eV on HSE06's scale below. No charge past ±4 was tried, nor past ±2 in a cell that differs from the clean one only by an O atom or an added H. r²SCAN relaxed the likeliest forms, and some that were built by rule, with the charge +2, +1, 0, −1 or −2. In each charge that it held, it also relaxed any new form among the lowest two that another learned potential found from those forms and 32 or more distortions. That search had two rounds, whose starts and forms are counted together, repeats included. The second had more and other distortions, and handed up to twice as many forms to r²SCAN. HSE06 relaxed the lowest of them and further starts, with the charge +2, +1, 0, −1 or −2. Each charge's lowest state was then solved again, in every functional, with a free spin and a search for lower electronic states. A charge counts only if it stays at the defect. Its periodic images are removed by this study's own solution of Komsa and Pasquarello's model, with a Gaussian charge and a fitted dipole between layers of calculated permittivity, lined up at the far atoms. As a check, HSE06 relaxed each state again in a cell of twice the area, without that search. A layer's band edges are calculated apart, in the same functional on a k-mesh, and lined up by the potential at its inner atoms. They are the bulk material's, and lack a thin layer's confinement, though a monolayer's are those of the lone sheet. A crystal's have r²SCAN's shift from spin–orbit coupling, which nothing else has, and a glass's lie in the tails of its bands. No energy has vibrations or temperature.", "known_errors": "Against 10 measured levels of dangling bonds at Si and SiC under SiO₂, HSE06 was 0.58 eV off on average (28% of the gap). That failed our check, as it did no better between like cases than predicting no change. On Si its +1/0 levels were on average 0.31 eV too low (28%), and its 0/−1 levels 0.13 eV too high (12%). On SiC those of a C adatom over a second-layer C, which may not be the measured centre, were 2.01 eV too high (62%). Against 46 measured levels of main-group defects in bulk crystals, placed in the middle of such stacks' channels, HSE06 gave a value for 43, and was 0.13 eV off on average (7% of the gap). That missed our marks, but beat predicting no change between like cases. Against 24 measured levels of transition metals placed likewise, HSE06 was 0.18 eV off on average (13% of the gap). That passed our check. Against 9 measured levels in insulators, which are less surely assigned, HSE06 gave a value for 7, and was 0.54 eV off on average (8% of the insulator's calculated gap), mostly too low. That missed our marks, but beat predicting no change between like cases. Against 36 measured valence offsets at insulators, HSE06 was 0.73 eV off on average (36% of their size), mostly too low. That missed our marks, but beat predicting no change between like cases. HSE06's isotropic hyperfine couplings were a median of 22% from 9 measured ones. That missed our marks, but beat predicting no change between like cases. This stack's HSE06 barrier for holes from amorphous InGaZnO₄ into amorphous SiO₂, as a mean over its interfaces, is 0.48 eV (30%) under one laboratory's measurement. A 4×4 k-mesh moved r²SCAN's formation energies of seven defects by up to 0.03 eV (about 1%) in a stack on Si that is 12 Å wide, and a Si vacancy's by 0.18 eV (about 5%) in one of 11 Å. The search for forms had one round unless the method says two, and it can miss a lower one, above all in a glass. After one round, a harder search put some charge over 0.1 eV lower in r²SCAN in 18 of 70 random defects, by 0.55 eV on average (19% of those formation energies) and up to 1.3. After two, a third round did so in 8 of 50 others, by 0.47 eV on average (23% of those formation energies) and up to 1.0. A state with fewer than two unpaired electrons had our DFT code's light search for lower electronic states, and its standard one lowered none of 180 such states. In 139 defects, VASP's r²SCAN levels on the same structures differed by 0.02 eV on average (0.8% of the first layer's HSE06 gap).", "notes": ["In HSE06 these atoms have left their sites in the clean stack, by up to 1.9 Å: in charge −1 and −2, In21. The energies and levels of such a charge include that rearrangement.", "In HSE06's charge −1 and −2 the added atom has pushed one of the stack's own over 2 Å away. The place given is the added atom's, and the trap may lie several Å from it.", "A cell of twice the area moves HSE06's energy of charge −1 by +0.17 eV, so the values aren't converged to better than that.", "In HSE06's charge −2 the atoms that have moved or rebonded reach nearly or right across the cell, so that form may need its own periodic images. ", "The defect may have further levels in its own layer's wider gap, since a charge whose orbital lies in the bands of amorphous InGaZnO₄ can't be kept on it here."], "conventions": "Edges, levels and orbitals count from each functional's own valence edge of amorphous InGaZnO₄, where that layer comes nearest to the defect. A formation energy has the Fermi level there, and exchanges atoms with O₂ molecules. Atoms keep their numbers in the clean stack. The near atoms' places count from the defect's centre, with z across the layers. Each is at its periodic image nearest that, so a bond may cross the cell's edge. An IAO charge is an atom's charge in our DFT code's intrinsic atomic orbitals. A distortion includes any shift of whole layers against each other, which so small a cell can exaggerate.", "band_edges_eV": {"HSE06": {"amorphous InGaZnO₄": {"valence": 0.0, "conduction": 2.62}, "amorphous SiO₂": {"valence": -0.83, "conduction": 6.64}}, "HISS": {"amorphous InGaZnO₄": {"valence": 0.0, "conduction": 3.55}, "amorphous SiO₂": {"valence": -0.98, "conduction": 7.56}}, "TASK": {"amorphous InGaZnO₄": {"valence": 0.0, "conduction": 2.47}, "amorphous SiO₂": {"valence": -1.05, "conduction": 7.45}}, "r²SCAN": {"amorphous InGaZnO₄": {"valence": 0.0, "conduction": 1.51}, "amorphous SiO₂": {"valence": -0.81, "conduction": 5.55}}}, "lowest held charges as the Fermi level rises through the gap of amorphous InGaZnO₄": {"HSE06": ["+1", "0", "−2"], "HISS": ["+1", "−2"], "TASK": ["+1", "−2"], "r²SCAN": ["+1", "0", "−2"]}, "charge_transition_levels": [{"charges": "+1/0", "eV": {"HSE06": 1.4, "HISS": 2.0, "TASK": 0.64, "r²SCAN": 0.42}, "against amorphous InGaZnO₄": {"in the gap": ["HSE06", "HISS", "TASK", "r²SCAN"]}, "in_HSE06": {"both_charges_can_be_the_lowest": true, "mass_weighted_distortion_angstrom_root_u": 11.1, "note": "The two charges differ in their bonds, so the distortion and any relaxation energy include that rebonding, which may have a barrier.", "from the edges of amorphous InGaZnO₄, eV": {"over_valence": 1.4, "under_conduction": 1.23}, "from the edges of amorphous SiO₂, eV": {"over_valence": 2.23, "under_conduction": 5.24}, "eV in a cell of twice the area": 1.42}}, {"charges": "0/−1", "eV": {"HSE06": 2.07, "HISS": 2.23, "TASK": 1.09, "r²SCAN": 1.1}, "against amorphous InGaZnO₄": {"in the gap": ["HSE06", "HISS", "TASK", "r²SCAN"]}, "in_HSE06": {"both_charges_can_be_the_lowest": false, "mass_weighted_distortion_angstrom_root_u": 25.7, "note": "The two charges differ in their bonds, so the distortion and any relaxation energy include that rebonding, which may have a barrier.", "from the edges of amorphous InGaZnO₄, eV": {"over_valence": 2.07, "under_conduction": 0.56}, "from the edges of amorphous SiO₂, eV": {"over_valence": 2.9, "under_conduction": 4.57}, "eV in a cell of twice the area": 2.18}}, {"charges": "0/−2", "eV": {"HSE06": 1.6, "HISS": 1.92, "TASK": 0.46, "r²SCAN": 0.73}, "against amorphous InGaZnO₄": {"in the gap": ["HSE06", "HISS", "TASK", "r²SCAN"]}, "in_HSE06": {"both_charges_can_be_the_lowest": true, "mass_weighted_distortion_angstrom_root_u": 27.9, "note": "The two charges differ in their bonds, so the distortion and any relaxation energy include that rebonding, which may have a barrier.", "from the edges of amorphous InGaZnO₄, eV": {"over_valence": 1.6, "under_conduction": 1.03}, "from the edges of amorphous SiO₂, eV": {"over_valence": 2.43, "under_conduction": 5.04}}}, {"charges": "−1/−2", "eV": {"HSE06": 1.12, "HISS": 1.6, "TASK": -0.17, "r²SCAN": 0.35}, "against amorphous InGaZnO₄": {"in the gap": ["HSE06", "HISS", "r²SCAN"], "under the valence edge": ["TASK"]}, "in_HSE06": {"both_charges_can_be_the_lowest": false, "mass_weighted_distortion_angstrom_root_u": 11.1, "note": "The two charges differ in their bonds, so the distortion and any relaxation energy include that rebonding, which may have a barrier.", "from the edges of amorphous InGaZnO₄, eV": {"over_valence": 1.12, "under_conduction": 1.5}, "from the edges of amorphous SiO₂, eV": {"over_valence": 1.96, "under_conduction": 5.51}, "at the fixed atoms of charge −1": {"vertical_level_eV": 3.24, "relaxation_energy_eV": 2.12}}}], "U = E(q+1) + E(q−1) − 2E(q), in eV, by q": {"0": {"HSE06": 0.67, "HISS": 0.23, "TASK": 0.45, "r²SCAN": 0.68}, "−1": {"HSE06": -0.94, "HISS": -0.63, "TASK": -1.26, "r²SCAN": -0.74}}, "charge_states": [{"charge": "+1", "formation_energy_eV": {"HSE06": 0.03, "HISS": -0.44, "r²SCAN": 0.78}, "in_HSE06": {"net_spin_moment_mu_B": 1, "atoms": [{"atom": "O246", "bonds_angstrom": {"O100": 1.315}, "iao_charge": -0.14}, {"atom": "O100", "bonds_angstrom": {"O246": 1.315, "Si162": 1.732}, "bond_angles_degrees": [116.1], "iao_charge": -0.32, "iao_charge_in_the_clean_stack": -0.93}, {"atom": "In31", "bonds_angstrom": {"O68": 2.084, "O217": 2.098, "O124": 2.113, "O101": 2.265, "O227": 2.346, "O198": 2.455}, "iao_charge": 1.25, "iao_charge_in_the_clean_stack": 1.27}], "new_bonds_angstrom": {"In31–O227": 2.35, "O100–O246": 1.32}, "broken_bonds_angstrom": {"In31–O100": 2.61}, "largest_move_of_a_host_atom_angstrom": {"within 5 Å": 0.42, "beyond": 0.17}, "hirshfeld_spins": {"O246": 0.69, "O100": 0.26}, "hyperfine_couplings_MHz": [{"atom": "O246", "isotope": "O-17", "isotropic": -50.7, "principal_values": [-302.7, 74.5, 76.2]}, {"atom": "O100", "isotope": "O-17", "isotropic": -30.0, "principal_values": [-129.9, 18.1, 21.7]}, {"atom": "Si162", "isotope": "Si-29", "isotropic": 10.0, "principal_values": [9.1, 10.3, 10.7]}, {"atom": "O240", "isotope": "O-17", "isotropic": -3.2, "principal_values": [-6.0, -1.8, -1.8]}], "localised_orbitals": [{"eV": -0.73, "spin": "down", "filling": 1.0, "share_on_the_near_atoms": 0.56, "largest_shares": {"O246": 0.38, "O100": 0.13}}, {"eV": 3.02, "spin": "down", "filling": 0.0, "share_on_the_near_atoms": 0.98, "largest_shares": {"O246": 0.67, "O100": 0.25}}], "included_correction_for_periodic_images_eV": 0.12, "near_atoms_angstrom": {"O201": [-0.56, -1.33, -0.01], "O100": [0.38, 1.47, -0.12], "O246": [-0.93, 1.45, -0.24], "Si161": [-0.65, -1.19, 1.62], "O101": [0.26, -0.12, 2.42], "Si173": [-1.71, -1.52, -1.14], "Si162": [1.27, 1.77, -1.58], "O232": [-1.11, -0.87, -2.48], "O216": [2.52, 0.82, -1.37], "O223": [-2.25, -0.9, 1.9], "O114": [0.37, 1.34, -2.79], "O199": [-3.06, -0.79, -0.58], "In31": [1.47, 1.8, 2.23], "O124": [3.05, 0.8, 1.26], "O137": [-0.06, -2.64, 2.15], "Si150": [-0.59, 0.24, -3.5], "Si148": [-3.55, -0.59, 0.94], "O217": [-0.36, 2.74, 2.65], "O198": [1.06, 3.83, 0.91], "O68": [2.07, 1.15, 4.12], "O227": [2.63, 3.59, 3.19]}}, "change of HSE06's formation energy in a cell of twice the area, eV": 0.03, "higher_forms_without_the_electronic_search": {"r²SCAN": [{"eV_higher": 0.08, "net_spin_moment_mu_B": 1, "new_bonds_angstrom": {"In31–O227": 2.32, "O100–O246": 1.32, "Si162–O246": 1.73}, "broken_bonds_angstrom": {"O100–Si162": 2.62}}]}}, {"charge": "0", "formation_energy_eV": {"HSE06": 1.43, "HISS": 1.56, "r²SCAN": 1.19}, "in_HSE06": {"net_spin_moment_mu_B": 0, "atoms": [{"atom": "O246", "bonds_angstrom": {"O100": 1.454, "Si161": 1.763}, "bond_angles_degrees": [122.6], "iao_charge": -0.47}], "new_bonds_angstrom": {"In31–O227": 2.46, "O100–O246": 1.45, "Si161–O246": 1.76}, "largest_move_of_a_host_atom_angstrom": {"within 5 Å": 0.76, "beyond": 0.34}, "localised_orbitals": [{"eV": -0.44, "spin": "both", "filling": 1.0, "share_on_the_near_atoms": 0.69, "largest_shares": {"O246": 0.34, "O100": 0.2}}], "included_correction_for_periodic_images_eV": 0.0, "near_atoms_angstrom": {"O246": [0.0, 0.0, 0.0], "O100": [0.42, 1.38, 0.15], "Si161": [-0.55, -0.98, 1.36], "O201": [-0.99, -2.02, 0.04], "Si162": [1.17, 1.65, -1.35], "O101": [0.24, 0.02, 2.5], "Si173": [-1.93, -1.68, -1.22], "O223": [-2.16, -0.6, 1.77], "O114": [0.24, 1.26, -2.56], "O232": [-1.16, -1.0, -2.47], "O216": [2.51, 0.78, -1.36], "In31": [1.41, 1.83, 2.22], "O137": [0.11, -2.39, 2.15], "O199": [-3.15, -0.73, -0.66], "Si150": [-0.63, 0.18, -3.39], "O124": [3.1, 0.86, 1.27], "Si148": [-3.51, -0.48, 0.89]}}, "change of HSE06's formation energy in a cell of twice the area, eV": 0.05, "higher_forms_without_the_electronic_search": {"r²SCAN": [{"eV_higher": 0.06, "net_spin_moment_mu_B": 0, "new_bonds_angstrom": {"In31–O246": 2.08, "O100–Si161": 1.67, "O100–O201": 1.51, "Si162–O246": 1.59}, "broken_bonds_angstrom": {"In31–O100": 3.84, "O100–Si162": 3.31, "Si161–O201": 2.38}}, {"eV_higher": 0.23, "net_spin_moment_mu_B": 0, "new_bonds_angstrom": {"In21–O101": 2.36, "In31–O227": 2.31, "In31–O246": 2.08, "Zn47–O70": 2.28, "O100–O101": 1.48, "O100–Si161": 1.67, "Si162–O246": 1.58}, "broken_bonds_angstrom": {"In31–O101": 3.12, "O100–Si162": 3.95, "O101–Si161": 2.36}}, {"eV_higher": 0.32, "net_spin_moment_mu_B": 0, "new_bonds_angstrom": {"In31–O227": 2.4, "In31–O246": 2.24, "O100–O246": 1.46, "Si161–O246": 1.87}, "broken_bonds_angstrom": {"In31–O100": 3.35}}, {"eV_higher": 0.49, "net_spin_moment_mu_B": 0, "new_bonds_angstrom": {"In31–O227": 2.4, "In31–O246": 2.17, "O100–O246": 1.52, "Si162–O246": 1.74}, "broken_bonds_angstrom": {"In31–O100": 3.27}}, {"eV_higher": 0.7, "net_spin_moment_mu_B": 0, "new_bonds_angstrom": {"In26–O236": 2.3, "In31–O227": 2.22, "In39–O137": 2.26, "O100–Si161": 1.69, "O100–O246": 1.45, "Si162–O246": 1.67}, "broken_bonds_angstrom": {"In31–O100": 2.51, "In39–O68": 2.61, "In39–O84": 2.71, "O100–Si162": 2.56, "O137–Si161": 3.01}}, {"eV_higher": 0.76, "net_spin_moment_mu_B": 0, "new_bonds_angstrom": {"In31–O227": 2.36, "O100–O246": 1.49, "Si141–O246": 1.87}}, {"eV_higher": 0.96, "net_spin_moment_mu_B": 0, "new_bonds_angstrom": {"Zn47–O70": 2.28, "Si166–O246": 1.67, "O240–O246": 1.5}, "broken_bonds_angstrom": {"Si166–O240": 2.25}}]}}, {"charge": "−1", "formation_energy_eV": {"HSE06": 3.49, "HISS": 3.79, "r²SCAN": 2.29}, "in_HSE06": {"net_spin_moment_mu_B": 1, "atoms": [{"atom": "O246", "bonds_angstrom": {"Si162": 1.591, "In31": 2.076}, "bond_angles_degrees": [123.1], "iao_charge": -0.94}, {"atom": "O100", "bonds_angstrom": {"Si161": 1.788, "Zn42": 1.964}, "bond_angles_degrees": [122.2], "iao_charge": -0.59, "iao_charge_in_the_clean_stack": -0.93}, {"atom": "In21", "bonds_angstrom": {"O74": 1.981, "O217": 2.162, "O101": 2.186, "O231": 2.218, "O223": 2.326, "O219": 2.37}, "iao_charge": 1.28, "iao_charge_in_the_clean_stack": 1.26}, {"atom": "O178", "bonds_angstrom": {"Ga10": 1.877, "Ga16": 1.88, "In37": 2.108}, "bond_angles_degrees": [113.9, 121.4, 122.0], "iao_charge": -0.8, "iao_charge_in_the_clean_stack": -0.78}, {"atom": "O225", "bonds_angstrom": {"Ga2": 1.839, "Zn51": 1.967, "In35": 2.131}, "bond_angles_degrees": [104.7, 125.5, 129.5], "iao_charge": -0.96, "iao_charge_in_the_clean_stack": -0.88}, {"atom": "In31", "bonds_angstrom": {"O246": 2.076, "O68": 2.121, "O217": 2.145, "O124": 2.145, "O101": 2.235, "O198": 2.476}, "iao_charge": 1.25, "iao_charge_in_the_clean_stack": 1.27}, {"atom": "In39", "bonds_angstrom": {"O70": 2.024, "O236": 2.057, "O84": 2.145, "O101": 2.177, "O231": 2.373}, "iao_charge": 1.23, "iao_charge_in_the_clean_stack": 1.23}, {"atom": "O68", "bonds_angstrom": {"Ga2": 1.925, "Zn53": 2.026, "In31": 2.121}, "bond_angles_degrees": [86.9, 109.5, 126.4], "iao_charge": -0.96, "iao_charge_in_the_clean_stack": -0.94}], "new_bonds_angstrom": {"In21–O101": 2.19, "In21–O219": 2.37, "In21–O223": 2.33, "In26–O73": 2.42, "In31–O246": 2.08, "Zn42–O100": 1.96, "O100–Si161": 1.79, "Si162–O246": 1.59}, "broken_bonds_angstrom": {"In21–O178": 3.37, "In21–O225": 4.1, "In31–O100": 3.21, "In39–O68": 2.6, "Zn42–O137": 3.13, "O100–Si162": 3.94}, "largest_move_of_a_host_atom_angstrom": {"within 5 Å": 3.2, "beyond": 0.67}, "hirshfeld_spins": {"O100": 0.82}, "hyperfine_couplings_MHz": [{"atom": "O100", "isotope": "O-17", "isotropic": -53.6, "principal_values": [-321.9, 78.3, 82.6]}, {"atom": "O201", "isotope": "O-17", "isotropic": -32.3, "principal_values": [-52.6, -22.3, -22.1]}, {"atom": "Zn42", "isotope": "Zn-67", "isotropic": -25.5, "principal_values": [-29.1, -25.3, -22.0]}, {"atom": "O101", "isotope": "O-17", "isotropic": -11.2, "principal_values": [-28.2, -2.8, -2.7]}], "localised_orbitals": [{"eV": 2.7, "spin": "down", "filling": 0.0, "share_on_the_near_atoms": 0.89, "largest_shares": {"O100": 0.76}}], "included_correction_for_periodic_images_eV": -0.01, "near_atoms_angstrom": {"O246": [0.49, 1.28, 0.08], "O201": [-0.9, -1.85, 0.0], "Si161": [-0.55, -1.32, 1.54], "O100": [1.16, -1.55, 1.04], "Si162": [1.23, 1.63, -1.28], "O223": [-2.05, -0.32, 1.64], "O101": [0.1, -0.16, 2.66], "Si173": [-1.84, -1.6, -1.27], "In31": [1.38, 1.52, 1.94], "O232": [-1.01, -0.96, -2.48], "O114": [0.34, 1.32, -2.6], "O216": [2.59, 0.77, -1.42], "O199": [-3.06, -0.63, -0.77], "Si150": [-0.53, 0.25, -3.4], "Si148": [-3.44, -0.34, 0.78], "O124": [3.28, 0.83, 1.21], "O137": [-0.71, -2.53, 2.56], "O217": [-0.35, 2.55, 2.67], "In21": [-1.57, 0.97, 3.51], "O198": [1.11, 3.81, 1.04], "Zn42": [2.34, -2.85, 1.9], "O68": [2.18, 1.16, 3.87], "In39": [0.87, -0.99, 4.52], "O236": [2.57, -1.68, 3.59], "O74": [-3.26, 2.01, 3.52], "O231": [-0.36, 0.85, 5.37], "O219": [-3.04, -0.56, 4.57], "O70": [-0.41, -2.23, 5.48], "Ga2": [1.43, 1.74, 5.55], "Zn53": [3.7, 2.46, 4.23], "O84": [1.94, -0.25, 6.23], "O225": [0.92, 3.5, 5.57], "In37": [-4.24, 1.19, 5.17], "In35": [1.48, 5.09, 4.26], "Ga10": [-1.33, 1.0, 7.06], "O178": [-2.8, 2.01, 6.47], "Zn51": [-0.12, 4.38, 6.99], "Ga16": [-3.38, 3.55, 7.38]}}, "change of HSE06's formation energy in a cell of twice the area, eV": 0.17, "higher_forms_without_the_electronic_search": {"r²SCAN": [{"eV_higher": 0.28, "net_spin_moment_mu_B": 1, "new_bonds_angstrom": {"In21–O101": 2.08, "In21–O219": 2.35, "In26–O73": 2.42, "In31–O246": 2.16, "O100–Si161": 1.69, "Si162–O246": 1.63}, "broken_bonds_angstrom": {"In21–O178": 3.2, "In21–O225": 4.05, "O100–Si162": 3.14}}, {"eV_higher": 0.64, "net_spin_moment_mu_B": 1, "new_bonds_angstrom": {"Si148–O246": 1.63}, "broken_bonds_angstrom": {"O61–Si148": 3.28}}]}}, {"charge": "−2", "formation_energy_eV": {"HSE06": 4.62, "HISS": 5.39, "r²SCAN": 2.65}, "in_HSE06": {"net_spin_moment_mu_B": 0, "atoms": [{"atom": "O246", "bonds_angstrom": {"Si162": 1.585, "In31": 2.062}, "bond_angles_degrees": [125.0], "iao_charge": -0.93}, {"atom": "In21", "bonds_angstrom": {"O74": 2.013, "O223": 2.023, "O217": 2.155, "O231": 2.281, "O219": 2.321, "O101": 2.364}, "iao_charge": 1.27, "iao_charge_in_the_clean_stack": 1.26}, {"atom": "O178", "bonds_angstrom": {"Ga16": 1.873, "Ga10": 1.874, "In37": 2.124}, "bond_angles_degrees": [114.9, 121.2, 123.1], "iao_charge": -0.8, "iao_charge_in_the_clean_stack": -0.78}, {"atom": "O225", "bonds_angstrom": {"Ga2": 1.821, "Zn51": 1.937, "In35": 2.094}, "bond_angles_degrees": [106.9, 122.9, 124.3], "iao_charge": -0.96, "iao_charge_in_the_clean_stack": -0.88}, {"atom": "In22", "bonds_angstrom": {"O227": 2.064, "O206": 2.079, "O209": 2.088, "O92": 2.151, "O81": 2.281}, "iao_charge": 1.24, "iao_charge_in_the_clean_stack": 1.26}, {"atom": "O83", "bonds_angstrom": {"Si142": 1.589, "Ga9": 1.828}, "bond_angles_degrees": [125.1], "iao_charge": -0.88, "iao_charge_in_the_clean_stack": -0.85}, {"atom": "In31", "bonds_angstrom": {"O246": 2.062, "O217": 2.116, "O124": 2.128, "O68": 2.165, "O101": 2.202}, "iao_charge": 1.26, "iao_charge_in_the_clean_stack": 1.27}, {"atom": "O100", "bonds_angstrom": {"Si161": 1.595, "Zn42": 1.87}, "bond_angles_degrees": [102.9], "iao_charge": -1.1, "iao_charge_in_the_clean_stack": -0.93}], "new_bonds_angstrom": {"In21–O101": 2.36, "In21–O219": 2.32, "In21–O223": 2.02, "In26–O236": 2.29, "In31–O246": 2.06, "Zn42–O100": 1.87, "O100–Si161": 1.59, "Si162–O246": 1.58}, "broken_bonds_angstrom": {"In21–O178": 3.47, "In21–O225": 4.01, "In22–O83": 2.91, "In31–O100": 3.07, "In35–O209": 2.57, "Zn42–O137": 2.52, "Zn42–O236": 2.67, "O100–Si162": 3.93, "Si161–O223": 3.03}, "largest_move_of_a_host_atom_angstrom": {"within 5 Å": 3.3, "beyond": 0.75}, "included_correction_for_periodic_images_eV": 0.06, "near_atoms_angstrom": {"O246": [0.44, 1.3, 0.02], "O201": [-0.94, -1.75, 0.26], "Si161": [0.15, -1.65, 1.46], "O100": [1.62, -1.57, 0.85], "Si162": [1.19, 1.67, -1.33], "Si173": [-1.79, -1.5, -1.07], "O232": [-0.9, -0.93, -2.28], "In31": [1.3, 1.3, 1.89], "O101": [0.09, -0.4, 2.61], "O223": [-2.31, 0.09, 1.79], "O114": [0.33, 1.39, -2.67], "O216": [2.54, 0.78, -1.46], "O199": [-3.02, -0.5, -0.7], "Si150": [-0.54, 0.23, -3.33], "O124": [3.27, 0.88, 1.2], "Si148": [-3.5, -0.16, 0.82], "O217": [-0.33, 2.42, 2.65], "O137": [0.07, -2.99, 2.34], "In21": [-1.64, 0.93, 3.5], "Zn42": [2.48, -3.02, 1.65], "O68": [2.04, 1.17, 3.92], "O74": [-3.23, 2.16, 3.7], "O231": [-0.38, 0.85, 5.4], "O219": [-3.04, -0.55, 4.61], "O227": [2.74, 3.85, 3.37], "O206": [3.11, 5.08, 0.12], "O209": [2.89, -4.44, 2.79], "Ga2": [1.29, 1.89, 5.56], "Si142": [-5.37, -2.66, 0.85], "O92": [5.2, 3.22, 1.67], "O225": [0.62, 3.58, 5.49], "In22": [3.91, 4.9, 2.03], "O83": [-5.05, -4.13, 1.36], "In35": [1.37, 5.1, 4.26], "In37": [-4.29, 1.19, 5.19], "Ga9": [-4.4, -4.56, 3.01], "Ga10": [-1.37, 1.0, 7.08], "O178": [-2.88, 1.98, 6.57], "Zn51": [-0.21, 4.45, 7.01], "O81": [5.46, 5.14, 3.69], "Ga16": [-3.41, 3.56, 7.42]}}, "higher_forms_without_the_electronic_search": {"r²SCAN": [{"eV_higher": 0.34, "net_spin_moment_mu_B": 0, "new_bonds_angstrom": {"In21–O101": 2.06, "In21–O219": 2.35, "In21–O223": 2.44, "In26–O236": 2.4, "In31–O246": 2.08, "Zn42–O100": 1.97, "O100–Si161": 1.69, "Si162–O246": 1.59}, "broken_bonds_angstrom": {"Ga2–O84": 2.51, "In21–O178": 3.32, "In21–O225": 3.96, "Zn42–O137": 2.38, "O100–Si162": 3.75}}, {"eV_higher": 0.39, "net_spin_moment_mu_B": 0, "new_bonds_angstrom": {"In21–O101": 2.06, "In21–O219": 2.36, "In21–O223": 2.46, "In26–O73": 2.46, "In31–O246": 2.08, "Zn42–O100": 1.99, "O100–Si161": 1.69, "Si162–O246": 1.58}, "broken_bonds_angstrom": {"In21–O178": 3.32, "In21–O225": 4.08, "In39–O68": 2.67, "Zn42–O137": 2.38, "O100–Si162": 3.74}}, {"eV_higher": 1.18, "net_spin_moment_mu_B": 0, "new_bonds_angstrom": {"In26–O236": 2.26, "In31–O246": 2.18, "Zn43–O61": 2.09, "Zn47–O103": 2.12, "Zn53–O139": 2.1, "Si148–O246": 1.56}, "broken_bonds_angstrom": {"Ga9–O103": 2.49, "In31–O68": 2.61, "Zn42–O236": 3.18, "Zn45–O63": 2.63, "Zn53–O73": 3.17, "Zn54–O228": 3.04, "O61–Si148": 3.54}}]}}], "to_add_to_HSE06's_formation_energies_eV": {"with O from amorphous SiO₂ that is in equilibrium with the element Si": 4.29}, "charges_tried_and_not_held": {"HSE06": {"+2": "the charge or a change of bonds went elsewhere in the stack"}, "r²SCAN": {"+2": "a hole lay in the stack's own filled states, wholly or in part"}}, "agreement_of_the_functionals": {"formation_energies_of_one_sign": "3 of 4"}, "run_times": ["r²SCAN relaxation in our DFT code, 34 runs (245 to 246 atoms): 64 to 2,318 s each on 16 vCPUs (AMD EPYC, AMD EPYC 9755, Intel Xeon, Intel Xeon 6975P-C, Intel Xeon Platinum 8488C).", "search of the defect's forms with the learned potential PET-MAD, 2 runs (246 atoms): 635 to 982 s each on 16 vCPUs (AMD EPYC).", "r²SCAN single point with a search for lower states in our DFT code, 6 runs (245 to 246 atoms): 119 to 760 s each on 16 vCPUs (AMD EPYC, Intel Xeon).", "r²SCAN rough single points on the proposed forms in our DFT code, 8 runs (246 atoms): 110 to 229 s each on 16 vCPUs (AMD EPYC, Intel Xeon).", "relaxations with a learned potential, and not DFT, 8 runs (246 atoms): 7 to 21 s each on one shared H100.", "HSE06 relaxation in our DFT code, 4 runs (245 to 246 atoms): 499 to 969 s each on 16 vCPUs (AMD EPYC, AMD EPYC 9755, Intel Xeon 6975P-C).", "HSE06 single point with a search for lower states in our DFT code (245 atoms): 36 s on one H200.", "HSE06 relaxation in our DFT code, 4 runs (246 atoms): 668 to 1,380 s each on 32 vCPUs (AMD EPYC, AMD EPYC 9755).", "HSE06 single point with a search for lower states in our DFT code, 6 runs (246 atoms): 797 to 2,025 s each on 32 vCPUs (AMD EPYC, Intel Xeon).", "HISS single point with a search for lower states in our DFT code, 4 runs (246 atoms): 927 to 1,867 s each on 32 vCPUs (AMD EPYC, Intel Xeon).", "HISS single point with a search for lower states in our DFT code (245 atoms): 61 s on one H200.", "TASK single point with a search for lower states in our DFT code, 5 runs (245 to 246 atoms): 170 to 266 s each on 16 vCPUs (AMD EPYC).", "HSE06 relaxation in our DFT code (490 atoms): 28 s on one H200.", "HSE06 relaxation in our DFT code, 4 runs (491 atoms): 53 to 134 s each on one H100."]}